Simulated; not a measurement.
{"step": "Si–Si + HF → Si–F + H–Si", "site": "a vacancy of O", "place": "5.4 Å into the amorphous SiO₂ from interface 1, amorphous InGaZnO₄ under amorphous SiO₂", "stack": "amorphous SiO₂ on amorphous InGaZnO₄ (model 2)", "series": ["the reactions of one O vacancy (at O130, a vacancy of O) in a stack of amorphous SiO₂ on amorphous InGaZnO₄ (model 2), by the reagent", "the step Si–Si + HF → Si–F + H–Si, at the O vacancy of amorphous SiO₂ in a stack of amorphous SiO₂ on amorphous InGaZnO₄ (model 2), by its depth at interface 1, amorphous InGaZnO₄ under amorphous SiO₂"], "model": "The clean cell has 245 atoms and is 11.0 × 11.0 Å in the plane. It repeats 14 Å of amorphous InGaZnO₄ and 13 Å of amorphous SiO₂, with no vacuum. The periodic stack has 14 Å of amorphous InGaZnO₄ and 13 Å of amorphous SiO₂, with two abrupt interfaces and no hydrogen. Both glasses were melted and quenched together, with walls to keep their cations from mixing, on the learned potential NEP89, and then annealed on the learned potential PET-MAD, while a restraint kept the layers from polarising along the normal. This one was chosen from 8 that r²SCAN relaxed, by their energies, gaps, built-in fields and odd coordinations. r²SCAN aged it by keeping whichever of 280 local disturbances lowered it, and relaxed its atoms and its period at a fixed area. It is one model of many possible local structures.", "method": "Plane-wave PAW DFT in our DFT code, with waves that fade out about a cutoff of 510 eV and end at 561, the one k-point (¼, ¼, ¼) and 0.01 eV of Gaussian smearing. A model of springs sketched routes for this step, with its possible partners and the sides from which they meet. A learned potential followed those, and proposed 3 routes. The meta-GGA r²SCAN took a single point at each one's top, and relaxed the ends of each, with all atoms free in a fixed lattice. It ran a climbing-image nudged elastic band of five inner images on 3 of them, and the one with about the lowest top is given, with a preference for the named bonds and for low ends. The screened hybrid HSE06 then relaxed that route's ends and band again. The values in the double range-separated hybrid HISS are single points on HSE06's structures. The values in r²SCAN+rVV10 and the GGA RPBE are single points on r²SCAN's structures. The periodic images of each stage's fitted dipole are removed by this study's own model of layered dielectrics. Every functional's start, top and end were solved with a search for lower electronic states. This is one step at one site of one model, and another mechanism can be lower. The energies have no vibrations, tunnelling or temperature.", "known_errors": "Against 10 measured activation energies of H₂'s reaction with dangling bonds and of the H's loss, with zero-point terms, HSE06 was 0.35 eV off on average (16% of their size). That missed our marks, but beat predicting no change between like cases. The others' mean misses were: HISS 0.36 eV (17%), r²SCAN 0.39 eV (18%). At the Si and Ge of a channel, its barriers counted from H₂ in the gas were on average 0.33 eV too low (21%), and its energies to free an H atom 0.48 eV too high (18%). Some of the measured barriers count from H₂ dissolved in the oxide, which could move that first error by 0.1 eV (6%) either way. Those are all in Si, SiGe, SiC or SiO₂, and no other material's, passivant's or step's energy was checked. In 162 cases drawn at random, a wider search from another seed found a top over 0.1 eV lower in r²SCAN for 11, by up to 1.05 eV (65% of its barrier). In 124 cases, VASP's r²SCAN barrier on the same structures differed by 0.01 eV on average (0.9%). A site alone was relaxed once from the clean stack's structure, with no search for lower forms. ", "conventions": "The reaction energy is the end's less the start's. Each is this route's own local minimum, with the reactants or the products side by side, and their lowest form can lie well under it. Atoms keep their numbers in the clean stack, but for added ones and the site's own H, which follow those, and z runs across the layers. Each near atom is given in one periodic image, so a bond may cross the cell's edge. An IAO charge is an atom's charge in our DFT code's intrinsic atomic orbitals.", "bonds_in_HSE06": {"broken": ["Si152–Si170", "F246–H247"], "formed": ["Si152–H247", "Si170–F246"]}, "barrier_eV": {"HSE06": 2.1, "HISS": 2.25, "r²SCAN": 1.95, "r²SCAN+rVV10": 1.97, "RPBE": 1.87}, "reverse_barrier_eV": {"HSE06": 2.82, "HISS": 3.14, "r²SCAN": 2.85, "r²SCAN+rVV10": 2.87, "RPBE": 2.27}, "reaction_energy_eV": {"HSE06": -0.73, "HISS": -0.89, "r²SCAN": -0.9, "r²SCAN+rVV10": -0.91, "RPBE": -0.4}, "eV over the neutral site alone and HF in the gas": {"start": {"HSE06": -0.29, "HISS": -0.33, "r²SCAN": -0.47, "r²SCAN+rVV10": -0.62, "RPBE": -0.06}, "top": {"HSE06": 1.8, "HISS": 1.92, "r²SCAN": 1.48, "r²SCAN+rVV10": 1.34, "RPBE": 1.81}, "end": {"HSE06": -1.02, "HISS": -1.23, "r²SCAN": -1.37, "r²SCAN+rVV10": -1.53, "RPBE": -0.46}}, "agreement_of_the_functionals": {"spread_of_the_barrier": "0.38 eV, or 18% of HSE06's barrier", "all_give_the_reaction_energy_one_sign": true}, "paths": {"HSE06": {"distance_along_it_angstrom": [0.0, 1.08, 2.24, 3.53, 5.28, 6.93, 8.76], "uncorrected_energy_eV": [0.0, 0.17, 0.72, 2.09, -0.25, -0.63, -0.73], "lengths_angstrom": {"Si152–Si170": [2.37, 2.37, 2.45, 2.8, 3.43, 3.63, 3.66], "Si152–H247": [3.46, 3.1, 2.34, 1.74, 1.43, 1.44, 1.43], "Si170–F246": [3.08, 2.89, 2.74, 2.07, 1.61, 1.57, 1.58], "F246–H247": [0.94, 0.92, 0.92, 1.21, 1.99, 2.12, 2.13]}}, "r²SCAN": {"distance_along_it_angstrom": [0.0, 1.24, 3.35, 4.66, 6.03, 7.39, 8.66], "uncorrected_energy_eV": [0.0, 0.22, 1.95, 0.02, -0.69, -0.83, -0.91], "lengths_angstrom": {"Si152–Si170": [2.37, 2.37, 2.8, 3.27, 3.55, 3.65, 3.67], "Si152–H247": [3.43, 2.87, 1.73, 1.44, 1.44, 1.44, 1.43], "Si170–F246": [3.06, 2.84, 2.13, 1.64, 1.59, 1.58, 1.59], "F246–H247": [0.94, 0.93, 1.23, 1.94, 2.09, 2.11, 2.14]}}}, "hydrogen's_vibrations_in_r²SCAN": {"moving_atoms_with_all_others_held": ["H247"], "harmonic_modes_per_cm": {"start": [543, 674, 3531], "top": ["859i", 807, 1807], "end": [721, 1105, 2541]}, "zero_point_energy_to_add_eV": {"barrier": {"H": -0.132, "D": -0.094}, "reverse_barrier": {"H": -0.109, "D": -0.077}, "reaction_energy": {"H": -0.024, "D": -0.017}}}, "rates": {"about": "Estimates as (kT/h) exp(−barrier/kT), with any zero-point term above, and with no entropy or tunnelling. They are for atoms that already lie as at that end, so the supply of a reactant isn't in them. A barrier under 0.15 eV has none, nor has a path with no top between its ends, or an end that is held or that lies over a dip. The isotope ratio is from the harmonic partition functions of the modes above. An error of 0.1 eV is a factor of 18 at 125 °C, and of 6 at 400 °C.", "forward at 125 °C": {"log10_per_second": {"HSE06": -12.0, "HISS": -13.9, "r²SCAN": -10.1, "r²SCAN+rVV10": -10.3, "RPBE": -9.1}, "spread_in_decades": 4.8, "rate_over_that_with_D_for_every_moving_H": 3.6}, "forward at 400 °C": {"log10_per_second": {"HSE06": -1.6, "HISS": -2.7, "r²SCAN": -0.5, "r²SCAN+rVV10": -0.6, "RPBE": 0.1}, "spread_in_decades": 2.8, "rate_over_that_with_D_for_every_moving_H": 2.3}, "reverse at 125 °C": {"log10_per_second": {"HSE06": -21.4, "HISS": -25.4, "r²SCAN": -21.8, "r²SCAN+rVV10": -22.0, "RPBE": -14.4}, "spread_in_decades": 11.0, "rate_over_that_with_D_for_every_moving_H": 2.7}, "reverse at 400 °C": {"log10_per_second": {"HSE06": -7.1, "HISS": -9.5, "r²SCAN": -7.4, "r²SCAN+rVV10": -7.5, "RPBE": -3.0}, "spread_in_decades": 6.5, "rate_over_that_with_D_for_every_moving_H": 1.9}}, "electrons_in_HSE06": {"gap of amorphous InGaZnO₄, eV": 2.62, "start": {"iao_charges": {"F246": -0.52, "H247": 0.47, "Si170": 1.4, "Si152": 1.4}, "localised orbitals over the valence edge of amorphous InGaZnO₄": [{"eV": -0.11, "spin": "both", "filling": 1.0, "largest_shares": {"Si170": 0.16, "Si152": 0.16, "O194": 0.07, "O213": 0.06}}]}, "top": {"iao_charges": {"F246": -0.55, "H247": 0.14, "Si170": 1.63, "Si152": 1.49}, "localised orbitals over the valence edge of amorphous InGaZnO₄": [{"eV": -0.09, "spin": "both", "filling": 1.0, "largest_shares": {"F246": 0.25, "H247": 0.21, "Si152": 0.12, "O213": 0.08}}]}, "end": {"iao_charges": {"F246": -0.54, "H247": -0.22, "Si170": 1.9, "Si152": 1.61}, "localised orbitals over the valence edge of amorphous InGaZnO₄": [{"eV": -0.95, "spin": "both", "filling": 1.0, "largest_shares": {"H247": 0.16, "O220": 0.08, "O213": 0.05, "O194": 0.04}}]}}, "ends_in_HSE06": {"start": [{"atom": "F246", "bonds_angstrom": {"H247": 0.937}}, {"atom": "H247", "bonds_angstrom": {"F246": 0.937}}, {"atom": "Si170", "bonds_angstrom": {"O194": 1.619, "O97": 1.619, "O118": 1.636, "Si152": 2.366}, "bond_angles_degrees": [101.2, 102.3, 109.2, 109.2, 109.6, 125.0]}, {"atom": "Si152", "bonds_angstrom": {"O95": 1.641, "O213": 1.644, "O220": 1.649, "Si170": 2.366}, "bond_angles_degrees": [103.9, 105.9, 109.8, 110.7, 111.6, 114.5]}], "end": [{"atom": "F246", "bonds_angstrom": {"Si170": 1.581}}, {"atom": "H247", "bonds_angstrom": {"Si152": 1.43}}, {"atom": "Si170", "bonds_angstrom": {"F246": 1.581, "O118": 1.603, "O194": 1.606, "O97": 1.609}, "bond_angles_degrees": [99.5, 104.7, 106.0, 109.9, 116.9, 120.3]}, {"atom": "Si152", "bonds_angstrom": {"H247": 1.43, "O95": 1.622, "O213": 1.633, "O220": 1.642}, "bond_angles_degrees": [100.2, 107.4, 109.8, 110.5, 113.1, 115.0]}]}, "near_atoms_in_HSE06_angstrom": {"start": {"H247": [-0.07, -0.42, 2.49], "F246": [0.13, 0.13, 1.76], "Si170": [1.0, 0.18, -1.19], "Si152": [-1.06, -0.92, -0.79], "O213": [-2.17, -0.02, 0.03], "O194": [2.17, -0.55, -0.35], "O220": [-0.82, -2.35, 0.0], "O97": [1.28, 1.75, -0.9], "O118": [1.21, -0.12, -2.78], "O95": [-1.6, -1.31, -2.29], "Si167": [-2.71, 1.5, 0.21], "O91": [-0.22, 3.37, 0.38], "O235": [1.64, -2.94, 0.69], "O203": [-2.14, 2.3, -1.12], "Si169": [1.32, 3.0, 0.12], "Si145": [2.64, -2.07, -0.23], "Si171": [0.22, -3.58, 0.25], "Si172": [-1.29, 3.66, -0.82], "O112": [-0.2, -1.49, 3.86], "O182": [2.54, -2.71, -1.72], "O196": [-3.28, -0.16, 2.95], "Si151": [1.28, 0.23, -4.34], "O116": [0.41, -4.43, -1.11], "O216": [-2.49, -2.55, 2.96], "Si164": [-2.77, -1.69, -3.33], "O140": [-0.37, 4.28, -2.01], "O108": [2.07, -0.16, 4.37], "O128": [0.22, 1.4, -4.66], "Si159": [-1.36, -2.63, 4.08], "O206": [-1.82, 1.59, 4.45], "O237": [-3.88, -2.49, -2.48], "Si146": [0.94, -1.14, 4.99]}, "top, those over 0.1 Å from the start": {"H247": [0.0, 0.0, 0.0], "F246": [0.62, 0.6, 0.85], "Si170": [1.24, 0.35, -1.11], "Si152": [-1.19, -0.99, -0.8], "O213": [-2.29, -0.05, -0.03], "O194": [2.42, -0.55, -0.52], "O220": [-0.97, -2.4, -0.03], "O97": [1.64, 1.91, -1.06], "O118": [1.09, -0.06, -2.69], "O91": [-0.19, 3.2, 0.26], "O235": [1.52, -2.82, 0.61], "Si169": [1.4, 3.07, 0.07], "O182": [2.57, -2.81, -1.74], "O116": [0.32, -4.38, -1.18], "O237": [-3.79, -2.54, -2.43]}, "end, those over 0.1 Å from the start": {"H247": [-0.01, -1.01, -0.59], "F246": [-0.02, 0.95, -1.43], "Si170": [1.54, 0.69, -1.4], "Si152": [-1.4, -1.34, -0.63], "O213": [-2.29, -0.16, 0.08], "O194": [2.08, -0.38, -0.34], "O220": [-1.38, -2.77, 0.18], "O97": [2.18, 2.1, -0.97], "O118": [1.74, 0.14, -2.89], "O95": [-1.8, -1.6, -2.18], "Si167": [-2.76, 1.38, 0.21], "O91": [-0.04, 2.93, 0.19], "O235": [1.28, -2.77, 0.58], "O203": [-2.24, 2.2, -1.12], "Si169": [1.55, 3.17, 0.1], "Si145": [2.4, -1.97, -0.26], "Si171": [-0.03, -3.69, 0.24], "Si172": [-1.19, 3.43, -0.84], "O182": [2.35, -2.54, -1.78], "Si151": [1.47, 0.3, -4.47], "O116": [0.18, -4.38, -1.2], "O216": [-2.64, -2.56, 2.98], "Si164": [-2.88, -1.74, -3.36], "O140": [-0.34, 4.17, -2.02], "O128": [0.35, 1.42, -4.68], "O237": [-4.19, -2.4, -2.68]}}, "other_routes_in_r²SCAN": ["Its top lies 0.02 eV under the given one's.", "Its top lies 0.14 eV over the given one's."], "run_times": ["r²SCAN relaxation in our DFT code (245 atoms): 64 s on 16 vCPUs (AMD EPYC).", "r²SCAN single point with a search for lower states in our DFT code, 5 runs (244 to 246 atoms): 119 to 244 s each on 16 vCPUs (AMD EPYC).", "sketches of the reaction's routes from a model of springs: 3 s on 2 vCPUs (AMD EPYC).", "searches for saddles and their ends with a learned potential, and not DFT (246 atoms): 59 s on one shared H100.", "r²SCAN single point in our DFT code, 3 runs (246 atoms): 59 to 70 s each on 16 vCPUs (AMD EPYC, Intel Xeon).", "r²SCAN relaxation of a reaction's end in our DFT code, 7 runs (244 to 246 atoms): 120 to 199 s each on 16 vCPUs (AMD EPYC, Intel Xeon).", "r²SCAN elastic band in our DFT code, 3 runs (246 atoms): 1,455 to 2,346 s each on 16 vCPUs (AMD EPYC, Intel Xeon).", "HSE06 relaxation in our DFT code (245 atoms): 499 s on 16 vCPUs (AMD EPYC).", "HSE06 single point with a search for lower states in our DFT code, 5 runs (244 to 246 atoms): 34 to 45 s each on one H200.", "HSE06 relaxation of a reaction's end in our DFT code, 3 runs (244 to 246 atoms): 16 to 20 s each on one H200.", "HSE06 elastic band in our DFT code (246 atoms): 108 s on one H200.", "HISS single point with a search for lower states in our DFT code, 5 runs (244 to 246 atoms): 54 to 68 s each on one H200.", "RPBE single point with a search for lower states in our DFT code, 5 runs (244 to 246 atoms): 85 to 163 s each on 16 vCPUs (AMD EPYC).", "r²SCAN+rVV10 single point with a search for lower states in our DFT code, 5 runs (244 to 246 atoms): 113 to 214 s each on 16 vCPUs (AMD EPYC).", "r²SCAN displacements of hydrogen in our DFT code, 3 runs (246 atoms): 241 to 264 s each on 16 vCPUs (AMD EPYC)."]}